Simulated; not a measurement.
{"formula": "Rb3ZnH5", "space_group": "I4/mcm", "property": "effective masses", "method": {"name": "r²SCAN without spin–orbit coupling or phonons, as the bare bands' conductivity masses, averaged over each edge's carriers at 300 K", "program": "The DFT code and BoltzTraP2 26.3.1", "known_error": "In our tests against HSE06 with spin–orbit coupling, r²SCAN's mean masses were 8% off for the electrons of 12 semiconductors and 13% off for the holes of nine, which were mostly too light."}, "notes": ["A carrier's mass is the harmonic mean over directions.", "The distance to the next band is the least at one k-point, among the states within 0.1 eV of the edge.", "Coordinates of k are in the reciprocal axes of the conventional cell.", "The remaining notes are on the crystal's structure and ground state.", "The gap in r²SCAN is typically 20 to 30% too narrow, by our tests."], "structure": {"cell": {"a": 7.833, "c": 11.616}, "sites": [["Rb", "4a", 0, 0, 0.25], ["Rb", "8h", 0.1787, 0.6787, 0], ["Zn", "4b", 0, 0.5, 0.25], ["H", "4c", 0, 0, 0], ["H", "16l", 0.1201, 0.6201, 0.334]], "relaxed_in": "r²SCAN", "starting_structure": "a calculated one from the Materials Project"}, "values": {"electron_mass_mₑ": 0.79, "electron_masses_by_direction_mₑ": {"in the ab plane": 1.1, "along c": 0.51}, "electron_density_of_states_mass_mₑ": 1.8, "effective_density_of_conduction_states_at_300_K_per_cm3": 6.1e+19, "conduction_bottom_at": "near k = (0.22, 0, 0)", "distance_to_the_next_conduction_band_eV": 0.0, "hole_mass_mₑ": 1.2, "hole_masses_by_direction_mₑ": {"in the ab plane": 1.4, "along c": 0.99}, "hole_density_of_states_mass_mₑ": 1.2, "effective_density_of_valence_states_at_300_K_per_cm3": 3.2e+19, "valence_top_at": "Γ", "distance_to_the_next_valence_band_eV": 0.77}, "ground_state": {"method": "r²SCAN", "program": "dft", "energy_above_hull_meV_per_atom": 0, "magnetic_order": "none"}, "run_times": {"this_property": ["r²SCAN single point with band energies, 2 runs (18 atoms, 3×3×3 k-mesh): 4 s (bands at 1 k-point) and 9 s (bands at 22 k-points) on 4 vCPUs (AMD EPYC).", "r²SCAN single point with band energies, 5 runs (18 atoms, 3×3×3 k-mesh): from 8 s (bands at 60 k-points) to 12 s (bands at 320 k-points) on 16 vCPUs (AMD EPYC), summing to 49 s.", "BoltzTraP2, band interpolation and Boltzmann transport (18 atoms, 7 bands, 329 irreducible k-points): 6 s on 4 vCPUs (Intel Xeon).", "Together these used 14 vCPU-minutes."]}}